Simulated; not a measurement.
{"formula": "LiCaI3", "space_group": "P2_1/m", "property": "band gap", "method": {"name": "HSE06, without phonons or spin–orbit coupling, but for the values that name the coupling", "program": "dft"}, "notes": ["The change that spin–orbit coupling makes to the gap is from HSE06 made self-consistent with it."], "structure": {"cell": {"a": 7.579, "b": 4.543, "c": 10.767, "beta": 93.02}, "sites": [["Li", "2e", 0.1313, 0.25, 0.415], ["Ca", "2e", 0.4016, 0.25, 0.8315], ["I", "2e", 0.0456, 0.25, 0.6665], ["I", "2e", 0.467, 0.25, 0.337], ["I", "2e", 0.7491, 0.25, 0.002]], "relaxed_in": "r²SCAN+rVV10", "starting_structure": "a calculated one from the Alexandria database"}, "values": {"band_gap_eV": 4.76, "gap_type": "direct", "valence_top_at": "Γ", "conduction_bottom_at": "Γ", "least_direct_gap_eV": 4.76, "band_gap_with_spin_orbit_eV": 4.47, "least_direct_gap_with_spin_orbit_eV": 4.47}, "ground_state": {"method": "r²SCAN+rVV10", "program": "dft", "energy_above_hull_meV_per_atom": 17, "band_gap_eV": 4.09, "band_gap_with_spin_orbit_eV": 3.83, "magnetic_order": "none"}, "notes_on_the_results": {"on_the_method": {"known_error": "In our tests on ten ionic halides to which it gave 4 to 6 eV, HSE06 was 1.1 to 2.6 eV narrower than the measured band gap."}}, "run_times": {"this_property": ["HSE06 single point with band energies (10 atoms, 18 k-points, bands at 5 k-points): 26 s on 16 vCPUs (Intel Xeon).", "HSE06 single point (10 atoms, 12 k-points): 5 s on 16 vCPUs (AMD EPYC).", "HSE06+SOC single point (10 atoms, 12 k-points): 34 s on 16 vCPUs (AMD EPYC).", "Together these used 17 vCPU-minutes."]}}